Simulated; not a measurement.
{"formula": "Li3Zn2SbO6", "space_group": "C2/m", "property": "refractive index and optical absorption", "method": {"name": "r²SCAN by independent particles, moved to HSE06's gap, without excitons, local fields, phonons or spin–orbit coupling", "program": "dft", "known_error": "In our tests on 54 crystals with direct gaps over 1.2 eV, it missed the refractive index measured below the gap by 3% on average, while Abbe numbers were about a quarter too high, and absorption near the edge was often only half the measured."}, "notes": ["If p, d or f levels of Sb form a band edge, spin–orbit coupling mixes them, which can brighten a weak or forbidden transition, though not one that parity forbids, and can shrink the spread between polarisations.", "The remaining notes are on the crystal's structure and ground state.", "The gap in r²SCAN is typically 20 to 30% too narrow, by our tests."], "values": {"refractive_index_at_long_wavelengths": 1.85, "electronic_permittivity": 3.41, "refractive_index_at_589_nm": 1.87, "refractive_index_at_589_nm_by_polarisation": {"perpendicular to the ab plane": 1.84, "along b": 1.89, "along a": 1.89}, "birefringence_at_long_wavelengths": 0.045, "birefringence_at_589_nm": 0.048, "abbe_number": 48, "onset_of_direct_absorption_at_1_per_μm_eV": 5.42, "onset_above_band_gap_eV": 0.86, "onset_of_direct_absorption_at_10_per_μm_eV": 5.9, "direct_absorption_at_589_nm_per_μm": 0, "efficiency_of_an_ideal_solar_cell_0.5_μm_thick_by_direct_absorption_percent": 0.0}, "structure": {"cell": {"a": 5.246, "b": 9.035, "c": 5.181, "beta": 110.21}, "sites": [["Li", "2a", 0, 0, 0], ["Li", "4g", 0, 0.329, 0], ["Zn", "4h", 0, 0.1664, 0.5], ["Sb", "2d", 0, 0.5, 0.5], ["O", "4i", 0.263, 0, 0.7284], ["O", "8j", 0.235, 0.3425, 0.7356]], "relaxed_in": "r²SCAN", "starting_structure": "a calculated one from the Materials Project"}, "ground_state": {"method": "r²SCAN", "program": "dft", "energy_above_hull_meV_per_atom": 13, "magnetic_order": "none"}, "notes_on_the_results": {"notes": ["Every transition is moved up by 1.19 eV, which makes the least direct gap 4.71 eV, as in HSE06. The band gap in HSE06 is 4.55 eV, and without phonons nothing is absorbed between the two.", "The transition across r²SCAN's least direct gap, at Γ, is forbidden or nearly so: its Kane energy 2|p|²/m is under 0.01 eV. The first transition at that point whose mean Kane energy is 1 eV or more lies 0.82 eV higher.", "Direct absorption that is under 1 per μm, but can still matter in a thick piece, begins at the least direct gap of 4.71 eV.", "Some polarisation reaches 1 per μm at 5.20 eV, and at 5.52 eV all of them do, a spread of 0.32 eV. The first polarisation lies perpendicular to the bc plane and the last at 7° from c, 83° apart.", "Up to 12 eV, the mean ε₂, smoothed, has peaks of 1.9 at 6.8 eV and 4.9 at 9.8 eV.", "The onsets share the error of HSE06's gap. In our tests on crystals other than halides to which it gave 4 to 6 eV, HSE06 missed 14 measured band gaps by 0.4 eV on average, nearly always too narrow, and 28 edges of absorption by as much, either way."]}, "run_times": {"this_property": ["HSE06 single point with band energies (12 atoms, 40 k-points, bands at 4 k-points): 15 s on 16 vCPUs (AMD EPYC).", "r²SCAN single point with independent-particle optics, 2 runs (12 atoms, 135 k-points): 9 s (1 k-point for the optics, 19 empty bands) and 3.1 min (30 empty bands) on 4 vCPUs (AMD EPYC).", "Together these used 17 vCPU-minutes."]}}